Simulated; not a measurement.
{"series": "A metal's adatom takes a ligand from the terrace and desorbs (the metal and its face: Re on Re(0001); the atoms of that element that it already has: 2; its other ligands, which are O atoms: 0; the atoms of that element on the cell's terrace: 1)", "what_changes": "the element that it takes", "about": "These values are gathered from the members' own records, and the series may have further members that aren't given here. A pair of members is compared in the methods that have both. The methods disagree on it if two put it in opposite orders, each by more than any stated margin, and it's otherwise too close to tell if one is within that margin. Signs are counted likewise. A percentage is null where the mean size is within the margin. Agreement between methods doesn't show that they're right.", "quantities": [{"quantity": "the barrier to the ligand's uptake, from the lowest earlier minimum, in eV", "methods_and_checks": ["Plane-wave PAW DFT on slabs in the DFT code, with no zero-point terms. A learned potential proposed the structures, r²SCAN+rVV10 converged them, and any other method is a single point on those. This sort of step hasn't been checked against measurements. In a related check of 14 measured bonds of H, O, Cl and I atoms to metals, r²SCAN+rVV10 overbound by a mean 12% (28% in the four with a halogen), where RPBE erred by 5%. RPBE has no dispersion term, so can put a state that dispersion binds, as it does a large adsorbed molecule, far too high. The methods' agreement is therefore also counted without it. Each member's path starts from just one arrangement. So a difference of several tenths of an eV, or as much as a barrier itself, may only reflect the side from which the ligand comes, or a missed path."], "members": [{"member": "O", "note": "Its own record lists a doubt. It counts from a form of the surface 0.19 eV below the prepared one. The barrier counts from before a move of 2.6 Å to the path's start, whose own saddle wasn't located. ", "r²SCAN+rVV10": 1.52, "rev-vdW-DF2": 1.31, "RPBE": 1.19}, {"member": "F", "note": "Its own record lists a doubt. It counts from a form of the surface 0.15 eV below the prepared one. The barrier counts from before a move of 2.8 Å to the path's start, whose own saddle wasn't located. ", "r²SCAN+rVV10": 0.83, "rev-vdW-DF2": 0.68, "RPBE": 0.57}, {"member": "Cl", "note": "Its own record lists a doubt. It counts from a form of the surface 0.12 eV below the prepared one. The barrier counts from before a move of 4.1 Å to the path's start, whose own saddle wasn't located. ", "r²SCAN+rVV10": 1.28, "rev-vdW-DF2": 1.15, "RPBE": 0.98}, {"member": "Br", "note": "Its own record lists a doubt. It counts from a form of the surface 0.12 eV below the prepared one. The barrier counts from before a move of 1.5 Å to the path's start, whose own saddle wasn't located. Its path ends 0.25 eV above the lowest adsorbed product found. ", "r²SCAN+rVV10": 1.41, "rev-vdW-DF2": 1.3, "RPBE": 1.32}], "agreement": {"margin": 0.03, "all methods but RPBE": {"on_each_member's_sign": {"agree": 4, "disagree": 0}, "on_each_pair's_order": {"agree": 5, "disagree": 0, "too_close_to_tell": 1}}, "all methods": {"on_each_member's_sign": {"agree": 4, "disagree": 0}, "on_each_pair's_order": {"agree": 5, "disagree": 1}}, "rev-vdW-DF2 against r²SCAN+rVV10": {"on_each_member's_sign": {"agree": 4, "disagree": 0}, "on_each_pair's_order": {"agree": 5, "disagree": 0, "too_close_to_tell": 1}, "mean_difference": -0.15, "mean_absolute_difference_as_percent_of_the_mean_size": 11.9, "mean_absolute_difference_in_changes_between_members_as_percent_of_their_mean_size": 14.5}, "RPBE against r²SCAN+rVV10": {"on_each_member's_sign": {"agree": 4, "disagree": 0}, "on_each_pair's_order": {"agree": 5, "disagree": 1}, "mean_difference": -0.245, "mean_absolute_difference_as_percent_of_the_mean_size": 19.4, "mean_absolute_difference_in_changes_between_members_as_percent_of_their_mean_size": 34.5}}}, {"quantity": "the reaction energy of the ligand's uptake, to the lowest adsorbed product found, in eV", "methods_and_checks": ["Plane-wave PAW DFT on slabs in the DFT code, with no zero-point terms. A learned potential proposed the structures, r²SCAN+rVV10 converged them, and any other method is a single point on those. This sort of step hasn't been checked against measurements. In a related check of 14 measured bonds of H, O, Cl and I atoms to metals, r²SCAN+rVV10 overbound by a mean 12% (28% in the four with a halogen), where RPBE erred by 5%. RPBE has no dispersion term, so can put a state that dispersion binds, as it does a large adsorbed molecule, far too high. The methods' agreement is therefore also counted without it."], "members": [{"member": "O", "note": "Its own record lists a doubt. It counts from a form of the surface 0.19 eV below the prepared one. r²SCAN+rVV10 chose that product, and in RPBE the path's end is lower.", "r²SCAN+rVV10": 0.97, "rev-vdW-DF2": 0.82}, {"member": "F", "note": "Its own record lists a doubt. It counts from a form of the surface 0.15 eV below the prepared one.", "r²SCAN+rVV10": 0.2, "rev-vdW-DF2": 0.11, "RPBE": 0.11}, {"member": "Cl", "note": "Its own record lists a doubt. It counts from a form of the surface 0.12 eV below the prepared one.", "r²SCAN+rVV10": 1.18, "rev-vdW-DF2": 1.13, "RPBE": 1.06}, {"member": "Br", "note": "Its own record lists a doubt. It counts from a form of the surface 0.12 eV below the prepared one.", "r²SCAN+rVV10": 1.01, "rev-vdW-DF2": 0.97, "RPBE": 0.91}]}, {"quantity": "the desorption energy of the lowest adsorbed product found, in eV", "methods_and_checks": ["Plane-wave PAW DFT on slabs in the DFT code, with no zero-point terms. A learned potential proposed the structures, r²SCAN+rVV10 converged them, and any other method is a single point on those. This sort of step hasn't been checked against measurements. In a related check of 14 measured bonds of H, O, Cl and I atoms to metals, r²SCAN+rVV10 overbound by a mean 12% (28% in the four with a halogen), where RPBE erred by 5%. RPBE has no dispersion term, so can put a state that dispersion binds, as it does a large adsorbed molecule, far too high. The methods' agreement is therefore also counted without it."], "members": [{"member": "O", "note": "Its own record lists a doubt. r²SCAN+rVV10 chose that product, and in RPBE the path's end is lower.", "r²SCAN+rVV10": 4.9, "rev-vdW-DF2": 4.44, "RPBE": 3.14}, {"member": "F", "note": "Its own record lists a doubt.", "r²SCAN+rVV10": 5.13, "rev-vdW-DF2": 4.89, "RPBE": 3.67}, {"member": "Cl", "note": "Its own record lists a doubt.", "r²SCAN+rVV10": 5.49, "rev-vdW-DF2": 5.42, "RPBE": 3.55}, {"member": "Br", "note": "Its own record lists a doubt.", "r²SCAN+rVV10": 5.96, "rev-vdW-DF2": 5.84, "RPBE": 3.9}], "agreement": {"margin": 0.03, "all methods but RPBE": {"on_each_member's_sign": {"agree": 4, "disagree": 0}, "on_each_pair's_order": {"agree": 6, "disagree": 0}}, "all methods": {"on_each_member's_sign": {"agree": 4, "disagree": 0}, "on_each_pair's_order": {"agree": 5, "disagree": 1}}, "rev-vdW-DF2 against r²SCAN+rVV10": {"on_each_member's_sign": {"agree": 4, "disagree": 0}, "on_each_pair's_order": {"agree": 6, "disagree": 0}, "mean_difference": -0.223, "mean_absolute_difference_as_percent_of_the_mean_size": 4.1, "mean_absolute_difference_in_changes_between_members_as_percent_of_their_mean_size": 36.4}, "RPBE against r²SCAN+rVV10": {"on_each_member's_sign": {"agree": 4, "disagree": 0}, "on_each_pair's_order": {"agree": 5, "disagree": 1}, "mean_difference": -1.81, "mean_absolute_difference_as_percent_of_the_mean_size": 33.6, "mean_absolute_difference_in_changes_between_members_as_percent_of_their_mean_size": 55.9}}}, {"quantity": "the reaction energy, to the product in the gas, in eV", "methods_and_checks": ["Plane-wave PAW DFT on slabs in the DFT code, with no zero-point terms. A learned potential proposed the structures, r²SCAN+rVV10 converged them, and any other method is a single point on those. This sort of step hasn't been checked against measurements. In a related check of 14 measured bonds of H, O, Cl and I atoms to metals, r²SCAN+rVV10 overbound by a mean 12% (28% in the four with a halogen), where RPBE erred by 5%. RPBE has no dispersion term, so can put a state that dispersion binds, as it does a large adsorbed molecule, far too high. The methods' agreement is therefore also counted without it."], "members": [{"member": "O", "note": "Its own record lists a doubt. It counts from a form of the surface 0.19 eV below the prepared one.", "r²SCAN+rVV10": 5.88, "rev-vdW-DF2": 5.26, "RPBE": 3.78}, {"member": "F", "note": "Its own record lists a doubt. It counts from a form of the surface 0.15 eV below the prepared one.", "r²SCAN+rVV10": 5.33, "rev-vdW-DF2": 5.01, "RPBE": 3.78}, {"member": "Cl", "note": "Its own record lists a doubt. It counts from a form of the surface 0.12 eV below the prepared one.", "r²SCAN+rVV10": 6.67, "rev-vdW-DF2": 6.55, "RPBE": 4.6}, {"member": "Br", "note": "Its own record lists a doubt. It counts from a form of the surface 0.12 eV below the prepared one.", "r²SCAN+rVV10": 6.97, "rev-vdW-DF2": 6.81, "RPBE": 4.81}], "agreement": {"margin": 0.03, "all methods but RPBE": {"on_each_member's_sign": {"agree": 4, "disagree": 0}, "on_each_pair's_order": {"agree": 6, "disagree": 0}}, "all methods": {"on_each_member's_sign": {"agree": 4, "disagree": 0}, "on_each_pair's_order": {"agree": 5, "disagree": 0, "too_close_to_tell": 1}}, "rev-vdW-DF2 against r²SCAN+rVV10": {"on_each_member's_sign": {"agree": 4, "disagree": 0}, "on_each_pair's_order": {"agree": 6, "disagree": 0}, "mean_difference": -0.305, "mean_absolute_difference_as_percent_of_the_mean_size": 4.9, "mean_absolute_difference_in_changes_between_members_as_percent_of_their_mean_size": 29.1}, "RPBE against r²SCAN+rVV10": {"on_each_member's_sign": {"agree": 4, "disagree": 0}, "on_each_pair's_order": {"agree": 5, "disagree": 0, "too_close_to_tell": 1}, "mean_difference": -1.97, "mean_absolute_difference_as_percent_of_the_mean_size": 31.7, "mean_absolute_difference_in_changes_between_members_as_percent_of_their_mean_size": 32.6}}}]}